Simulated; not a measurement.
{"formula": "Sr2VN3", "space_group": "C2/c", "property": "relaxed structure and formation energy", "method": {"name": "r²SCAN", "program": "dft", "known_error": "On compounds other than oxides and halides in our tests, it missed measured formation enthalpies by 0.06 eV per atom and volumes by 1.6% on average. Its competing phases and elements may have used one too. Put on one zero, their energies agreed within 0.13 meV per atom in nine of ten, but about one magnetic run in fifty ended in another state."}, "notes": ["A learned potential took the relaxation's first steps, and DFT finished it. No distortion of lower symmetry was looked for, except any that an order of spins or orbitals brings, so the crystal may be unstable against one.", "The hull is built from a list of measured and predicted phases of these elements, in the same method. Most of those were relaxed by a learned potential and then loosely by DFT, which in a few left the potential's cell as it was.", "In our tests the cohesive energies of 22 transition metals missed by 0.4 eV per atom on average, and a compound carries its elements' errors in proportion.", "A label such as Sr1 counts that element's sites, in the structure's order.", "The formation energy is relative to fcc Sr (ferromagnetic in r²SCAN, unlike the real metal; the moments lower that metal by about 8 meV per Sr atom), bcc V and N₂ molecules.", "The gap in r²SCAN is typically 20 to 30% too narrow, by our tests."], "structure": {"cell": {"a": 5.703, "b": 10.987, "c": 12.296, "beta": 90.75}, "sites": [["Sr", "8f", 0.2456, 0.1109, 0.4228], ["Sr", "8f", 0.2464, 0.1973, 0.8539], ["V", "8f", 0.2449, 0.4978, 0.3359], ["N", "4e", 0, 0.0237, 0.25], ["N", "4e", 0, 0.5516, 0.25], ["N", "8f", 0.2239, 0.3399, 0.3666], ["N", "8f", 0.2394, 0.0894, 0.0467]], "relaxed_in": "r²SCAN", "before_relaxation": {"source": "a calculated one from the Materials Project", "space_group": "C2/c", "cell": {"a": 5.717, "b": 11.01, "c": 12.315, "beta": 90.87}, "sites": [["Sr", "8f", 0.2447, 0.1106, 0.4227], ["Sr", "8f", 0.246, 0.1976, 0.8538], ["V", "8f", 0.244, 0.4975, 0.336], ["N", "4e", 0, 0.0206, 0.25], ["N", "4e", 0, 0.5536, 0.25], ["N", "8f", 0.219, 0.3394, 0.367], ["N", "8f", 0.2375, 0.0894, 0.0465]]}}, "values": {"formation_energy_eV_per_atom": -1.355, "energy_above_hull_meV_per_atom": 0, "cohesive_energy_eV_per_atom": 5.13, "band_gap_eV": 1.87, "gap_is_direct": true, "least_direct_gap_eV": 1.87, "density_g_per_cm3": 4.62, "volume_Å3_per_atom": 16.05, "magnetic_order": "none", "dimensions_of_bonding": 3, "is_polar": false, "nearest_neighbours_Å": {"V–N": 1.76, "Sr–N": 2.61}, "neighbours": {"Sr1": "7 N at 2.61 to 2.97 Å", "Sr2": "8 N at 2.64 to 3.35 Å and 2 V at 3.17 and 3.36 Å [1 more N at 3.63 Å]", "V": "4 N at 1.76 to 1.84 Å [VN₄ tetrahedron, angles 103 to 113°]", "N1": "2 V at 1.83 Å (162° apart) and 4 Sr (2 at 2.71 and 2 at 3.07 Å)", "N2": "2 V at 1.84 Å (142° apart) and 6 Sr (2 at 2.67, 2 at 3.34 and 2 at 3.35 Å)", "N3 and N4": "1 V at 1.76 to 1.78 Å and 5 Sr at 2.61 to 3.01 Å"}, "shortest_distances_of_other_pairs_Å": {"V–V": 3.48, "Sr–Sr": 3.49}, "lowest_mixture_of_other_formulas": [{"formula": "Sr5V2N6", "space_group": "C2/c", "share_of_atoms": 0.542, "formation_energy_eV_per_atom": -1.184, "structure_is_from": "the Materials Project"}, {"formula": "SrVN2", "space_group": "P2_1/c", "share_of_atoms": 0.333, "formation_energy_eV_per_atom": -1.278, "structure_is_from": "the Materials Project"}, {"formula": "SrN2", "space_group": "I4/mmm", "share_of_atoms": 0.125, "formation_energy_eV_per_atom": -0.654, "structure_is_from": "the Materials Project"}], "energy_above_that_mixture_meV_per_atom": -206}, "notes_on_the_results": {"notes": ["Through its 7 N, Sr1 shares faces with 2 Sr, edges with 7 Sr and 4 V, and corners with 8 Sr and 1 V. Through its 8 N, Sr2 shares faces with 4 Sr and 1 V, edges with 5 Sr and 3 V, and corners with 10 Sr and 2 V. Through its 4 N, V shares a face with 1 Sr, edges with 7 Sr, and corners with 3 Sr and 2 V (V–N–V 142 to 162°).", "Another structure of this formula, one built by analogy with a form of Ba₂VN₃, in space group Cmce, is level with the crystal, and has nearly the same volume.", "The relaxed crystal is itself among the listed phases, one from the Materials Project, and the Materials Project or the COD lists a sample in its space group.", "No moments survive from a start with parallel spins.", "The band gap is direct, at a point near k = (0.02, 0, 0). Here k is in the reciprocal axes of the conventional cell."]}, "run_times": {"relaxation_and_ground_state": ["The learned potential PET-OMat, first guess at the structure, which DFT may not use (24 atoms): 7 s on 4 vCPUs (Intel Xeon).", "r²SCAN single point, 2 runs (24 atoms): 26 s (120 k-points) and 50 s (30 k-points, spin-polarised) on 4 vCPUs.", "r²SCAN relaxation (24 atoms, 30 k-points, 7 steps): 70 s on 4 vCPUs (AMD EPYC 7R13).", "r²SCAN single point with band energies, 4 runs (24 atoms, 30 k-points): from 12 s (bands at 13 k-points) to 29 s (bands at 67 k-points) on 4 vCPUs, summing to 86 s.", "r²SCAN single point with band energies (24 atoms, 30 k-points, bands at 15 k-points): 7 s on 16 vCPUs (AMD EPYC).", "Together these used 18 vCPU-minutes."]}}